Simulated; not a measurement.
{"formula": "SmBiW2O9", "space_group": "Pnma", "property": "the band gap in LAK, TASK, mTASK or HLE17, semilocal stand-ins for a hybrid", "method": {"name": "a meta-GGA made for gaps, starting from the crystal as relaxed in r²SCAN", "program": "VASP 6.6.1", "settings": {"functional": "TASK"}, "run_in": "TASK", "in_general": "Each meta-GGA is self-consistent on the ground state's structure and magnetic order, without spin–orbit coupling. Against measured gaps, our mean signed errors for s–p semiconductors and for insulators over 4.5 eV were: TASK +0.1 and −0.5 eV, mTASK +0.4 and +0.5, LAK −0.2 and −2.4, HLE17 −0.3 and −1.7, and r²SCAN −0.6 and −2.5. All were low for oxides with empty d shells, and TASK averaged −0.7 in oxides and fluorides. VASP gives the levels, and our own scripts find the band edges. Any check in GPAW calls Libxc through a wrapper of our own for LAK and HLE17, and makes some of its PAW files afresh.", "caveats": ["With Tl, Pb or Bi, TASK's gaps lay 0.9 eV over the measured ones on average in our 15 tests, partly for want of spin–orbit coupling.", "Our PAW files hold the 4f electrons of Sm in the core, as those of a trivalent ion, so its 4f moments and levels are left out unless a method treats that shell by name."]}, "notes": ["With Tl, Pb or Bi, TASK's gaps lay 0.9 eV over the measured ones on average in our 15 tests, partly for want of spin–orbit coupling."], "values": {"band_gap_in_TASK_in_eV": 3.93, "excess_of_the_least_direct_gap_over_the_band_gap_in_TASK_in_eV": 0.23}, "structure": {"cell": {"a": 32.444, "b": 5.67, "c": 4.005}, "sites": [["Sm", "4c", 0.167, 0.25, 0.2313], ["Bi", "4c", 0.0273, 0.25, 0.8032], ["W", "4c", 0.2938, 0.25, 0.2962], ["W", "4c", 0.422, 0.25, 0.7955], ["O", "4c", 0.24, 0.25, 0.2226], ["O", "4c", 0.2978, 0.25, 0.7402], ["O", "4c", 0.4277, 0.25, 0.2397], ["O", "8d", 0.0284, 0.5228, 0.2332], ["O", "8d", 0.1114, 0.5041, 0.2325], ["O", "8d", 0.1789, 0.0237, 0.7271]], "relaxed_in": "r²SCAN", "starting_structure": "a measured one from the Crystallography Open Database"}, "notes_on_the_results": {"notes": ["Band gap in TASK, by VASP, on the structure that r²SCAN gave: 3.93 eV, indirect, from a point near k = (0.5, 0.33, 0.5) to Γ. The least direct gap is 4.16 eV, at a point near k = (0, 0.2, 0). Here k is in the reciprocal axes of the conventional cell.", "Band gap in r²SCAN itself, by our DFT code in the ground state: 3.50 eV, indirect, from a point near k = (0.35, 0.35, 0.5) to Γ."]}, "run_times": {"this_calculation": ["VASP, TASK ground state and band-edge search (52 atoms, 20 k-points): 2.0 h on 16 vCPUs (AMD EPYC)."]}}